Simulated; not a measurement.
{"formula": "AgPbICl2", "space_group": "P2_1/m", "property": "band gap", "method": {"name": "HSE06, without phonons or spin–orbit coupling, but for the values that name the coupling", "program": "dft", "known_error": "In our tests on 56 compounds of Tl, Pb or Bi, HSE06 without spin–orbit coupling missed the measured gap by 0.5 eV on average, and was usually too wide."}, "notes": ["The change that spin–orbit coupling makes to the gap is from HSE06 made self-consistent with it.", "If this is a halide perovskite, its gap with the coupling is far too narrow: in our tests by 0.5 eV with germanium, and in static cubic cells by 1.1 to 2.1 with tin and 1.5 with lead.", "Coordinates of k are in the reciprocal axes of the conventional cell."], "structure": {"cell": {"a": 7.699, "b": 4.31, "c": 8.818, "beta": 95.99}, "sites": [["Ag", "2e", 0.05, 0.25, 0.3985], ["Pb", "2e", 0.3436, 0.25, 0.8139], ["I", "2e", 0.7165, 0.25, 0.533], ["Cl", "2e", 0.3951, 0.25, 0.1259], ["Cl", "2e", 0.8875, 0.25, 0.1269]], "relaxed_in": "r²SCAN+rVV10", "starting_structure": "a calculated one from the Alexandria database"}, "values": {"band_gap_eV": 2.89, "gap_type": "direct", "valence_top_at": "zone-boundary point k = (0, 0, 0.5)", "conduction_bottom_at": "zone-boundary point k = (0, 0, 0.5)", "least_direct_gap_eV": 2.89, "band_gap_with_spin_orbit_eV": 2.38, "gap_type_with_spin_orbit": "indirect", "least_direct_gap_with_spin_orbit_eV": 2.45}, "ground_state": {"method": "r²SCAN+rVV10", "program": "dft", "energy_above_hull_meV_per_atom": 53, "band_gap_eV": 2.3, "band_gap_with_spin_orbit_eV": 1.82, "magnetic_order": "none"}, "notes_on_the_results": {"notes": ["The valence bands are as high at Γ, to within 0.01 eV."]}, "run_times": {"this_property": ["HSE06 single point with band energies, 2 runs (10 atoms): 18 s (18 k-points, bands at 2 k-points) and 43 s (36 k-points, bands at 3 k-points) on 16 vCPUs (Intel Xeon).", "HSE06+SOC single point with band energies (10 atoms, 18 k-points, bands at 2 k-points): 2.6 min on 16 vCPUs (Intel Xeon).", "Together these used 58 vCPU-minutes."]}}